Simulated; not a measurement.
{"material": "amorphous SiO₂/largely crystalline HfO₂ with an oxide layer of 50% Nb and 50% Tb", "family": "dipole layers between amorphous silica and largely crystalline hafnia", "design": {"dopant": "Nb", "codopant": "Tb", "share": 50}, "added_cations_1e14_per_cm2": {"Nb": 3.63, "Tb": 3.63}, "method": "Learned potentials made this structure. NEP89 quenched the two films, and PET-MAD relaxed them, and then, with every mass set to 25 u, melted the middle of the stack at 5000 K, held it at 3200 K for 4.5 ps, cooled it to 1400 K in 9 ps and then to 100 K, and relaxed it. r²SCAN in our DFT code at 500 eV (PAW, Γ point, dipole correction) then relaxed it for up to 12 steps, towards 0.12 eV/Å. Atoms tagged 0 stayed where the potentials put them, and those tagged 2 moved as one body. The undoped stacks' and crystalline oxides' values were calculated beforehand in our DFT code, with the same PAW files. A threshold shift is the vacuum step of a blank, which is the same stack with a layer of HfO₂, less this stack's. The learned potential is poor for open 4f shells, so it melted Y in place of Tb, and only the DFT relaxation tells the two apart. There Tb is trivalent, with its 4f electrons held in the core, so their levels are left out of the gap.", "check_against_measurements": "This method missed its check: for six elements, differences between mean shifts were 0.32 V off, where 0.25 was allowed and predicting no change gives 0.44. That supports a large change's direction, and not its size. The other quantities are unchecked. No measured shift was compared for Nb. No measured shift was compared for Tb.", "limits": "There is no silicon channel, gate metal or fixed charge, and the layer was put at the interface by hand. The potentials have no explicit long-range electrostatics. PET-MAD's energies favour large dipoles more than r²SCAN's do, so it probably exaggerates differences between layers. The slab's free faces can set its gap. The melt's height is fixed by an assumed volume for each oxide, which the added thickness mostly repeats.", "note": "This is one small glass. Its step scatters from glass to glass by 0.6 to 1.2 V, depending on the layer, so only the mean of many is a prediction. A state's shares are as our DFT code divides it among the atoms, and another division would give other shares.", "caution": "Some of these results are doubtful; see the notes after them.", "zero_of_the_shifts": "The blank only adds HfO₂ to HfO₂, which should shift nothing, yet its vacuum step lies 0.26 ± 0.05 V from that of the stack with no layer, for an unknown cause. So the zero of these shifts is unsure by about that much, and those from the blank were mostly more negative than the measured ones. This layer's mean shift is negative from the blank and positive from the stack with no layer, so the calculation doesn't show which way it moves a threshold.", "threshold_shift_of_all_cells_V": {"mean": -0.138, "standard_error": 0.072, "cells": 128, "mean_from_the_stack_with_no_layer": 0.127}, "r2SCAN": {"vacuum_step_hafnia_less_silica_eV": -1.237, "slab_gap_eV": 3.576, "highest_filled_state_shares": {"Si": 0.0, "O": 0.95, "Hf": 0.05, "Nb": 0.0, "Tb": 0.0}, "lowest_empty_state_shares": {"Si": 0.0, "O": 0.33, "Hf": 0.04, "Nb": 0.61, "Tb": 0.02}, "threshold_shift_V": -0.303, "largest_force_left_eV_per_angstrom": 0.092, "dopants": {"Nb": {"effective_coordination_number": 4.8, "oxygen_bond_angstrom": 1.915, "share_of_its_oxygens_on_Si": 0.37, "share_of_its_oxygens_on_Hf": 0.53}, "Tb": {"effective_coordination_number": 6.12, "oxygen_bond_angstrom": 2.315, "share_of_its_oxygens_on_Si": 0.33, "share_of_its_oxygens_on_Hf": 0.83}}, "Si_O_Si_bridges": 40, "oxygens_on_one_Si": 16, "O_O_bonds": 0}, "structure_from_the_learned_potentials": {"cell_angstrom": [10.5, 10.5, 30.0], "elements": "Si O Si O O O O Si Si Si O Si Si O O O O O Si O O O Si Si O O Si O O Si Si O Si O O O O O Si O O Si O O O O O Si Si O O O O Si Si O O O O O O Si Si O O O O Si O Si O O O Hf Hf O Hf Hf O Hf Hf O O O O O O O O O Hf Hf Hf O O O O O O O Hf Hf Hf Hf O O O O Hf O O O Hf O O Hf O O O O O Hf O O O O O Hf O O O O Hf O Hf Hf Hf Hf O O O O O Hf Nb O O Tb O Nb O O Nb O Tb O O Nb O Tb O O O O O O O Tb", "tags": "111110010000110110011101010101100001001110000101001011000001110010111011222111211211211111222111121211121212111112122212112122121112111112111221111111111111111111111111", "positions_angstrom": [[6.278, 7.022, 9.629], [10.02, 9.259, 12.765], [1.694, 4.434, 10.685], [3.242, 1.294, 12.268], [7.151, 0.53, 9.803], [4.228, 0.771, 6.136], [3.615, 0.023, 8.49], [9.979, 6.263, 10.205], [8.544, 1.323, 6.251], [1.654, 8.799, 6.756], [7.317, 7.693, 6.233], [6.32, 3.353, 6.288], [4.945, 5.487, 14.159], [7.0, 3.265, 10.457], [10.498, 6.438, 8.677], [6.597, 6.341, 11.054], [8.798, 5.202, 10.449], [3.289, 8.769, 6.587], [4.272, 9.977, 7.105], [6.461, 8.595, 9.735], [0.696, 1.096, 12.791], [3.756, 4.296, 14.281], [1.027, 1.058, 5.967], [5.81, 3.009, 9.344], [3.034, 5.487, 8.153], [4.769, 2.059, 10.157], [7.544, 6.204, 6.875], [9.52, 7.711, 10.744], [8.376, 9.32, 8.116], [7.605, 2.149, 15.815], [4.763, 1.334, 11.626], [3.107, 3.1, 7.262], [0.102, 6.146, 7.097], [7.594, 2.522, 5.703], [7.888, 10.376, 5.836], [8.648, 4.412, 12.991], [9.104, 5.886, 6.568], [1.35, 9.315, 8.297], [1.722, 1.541, 11.666], [9.583, 10.295, 10.22], [0.713, 5.656, 11.077], [2.081, 4.222, 7.797], [1.308, 1.248, 7.572], [0.946, 4.78, 6.79], [2.177, 1.953, 5.189], [1.591, 3.161, 11.63], [8.712, 1.345, 7.896], [6.561, 9.824, 10.74], [7.343, 9.203, 6.836], [6.665, 4.953, 6.295], [5.573, 1.975, 12.831], [1.139, 9.95, 5.709], [5.178, 10.268, 11.398], [3.99, 5.518, 9.424], [8.544, 0.18, 9.02], [5.803, 9.532, 7.228], [6.145, 2.661, 7.766], [0.892, 7.412, 6.447], [7.179, 6.339, 8.454], [6.043, 4.897, 13.12], [1.392, 3.816, 9.204], [10.388, 8.474, 14.12], [2.012, 0.276, 8.684], [4.918, 3.121, 5.451], [3.182, 5.091, 10.754], [10.025, 1.533, 5.607], [1.725, 0.832, 10.183], [9.243, 9.162, 11.377], [5.183, 4.48, 9.211], [3.613, 2.255, 5.962], [4.674, 6.957, 9.412], [7.692, 9.41, 11.824], [2.094, 9.63, 22.962], [9.1, 7.959, 24.093], [0.361, 5.522, 22.484], [0.291, 6.408, 20.493], [9.188, 2.629, 21.888], [0.101, 5.853, 18.245], [9.11, 4.533, 22.99], [1.99, 2.303, 17.711], [5.586, 7.527, 20.252], [7.351, 6.714, 24.22], [4.376, 6.929, 13.615], [7.406, 0.999, 21.658], [5.599, 1.567, 23.667], [1.527, 9.327, 19.917], [7.488, 1.958, 17.518], [7.451, 7.788, 16.353], [4.019, 1.811, 16.991], [3.915, 8.696, 20.456], [3.842, 0.232, 23.5], [7.343, 0.231, 23.511], [5.598, 7.968, 24.086], [5.64, 4.512, 18.004], [3.869, 3.555, 21.495], [9.613, 7.64, 18.514], [2.636, 6.395, 15.603], [3.853, 9.154, 24.803], [7.899, 5.401, 15.447], [9.101, 1.563, 23.683], [3.211, 0.034, 19.866], [1.976, 4.51, 15.351], [5.591, 2.609, 17.928], [3.861, 5.526, 22.483], [3.85, 6.151, 20.445], [2.1, 1.567, 23.665], [8.349, 10.084, 17.812], [2.09, 7.06, 22.286], [3.278, 8.088, 14.768], [3.808, 0.942, 21.602], [8.908, 2.066, 19.791], [7.014, 8.981, 20.233], [2.038, 2.615, 21.838], [5.611, 4.54, 22.98], [8.612, 4.949, 18.089], [0.34, 0.229, 23.51], [5.591, 7.059, 22.28], [3.851, 6.712, 24.223], [7.377, 6.398, 20.557], [0.346, 9.149, 24.811], [0.093, 1.462, 17.372], [7.566, 0.419, 19.733], [7.34, 9.152, 24.811], [6.048, 10.206, 16.246], [2.11, 4.537, 22.981], [0.351, 6.708, 24.229], [7.378, 3.616, 21.524], [7.366, 5.524, 22.482], [0.362, 3.719, 21.384], [5.932, 2.019, 19.802], [3.857, 8.319, 16.757], [5.6, 9.632, 22.951], [6.958, 5.914, 17.138], [9.337, 9.843, 20.098], [9.316, 2.985, 18.085], [8.854, 7.882, 20.389], [5.632, 2.656, 21.85], [2.097, 7.962, 24.091], [3.692, 10.258, 15.015], [1.479, 8.54, 14.236], [0.37, 1.248, 21.764], [9.104, 7.056, 22.285], [9.094, 9.626, 22.965], [2.203, 7.466, 20.3], [4.164, 10.157, 16.896], [6.109, 2.672, 15.629], [2.335, 1.945, 19.696], [4.212, 2.034, 14.511], [0.193, 5.455, 16.234], [7.35, 4.697, 11.648], [8.179, 0.836, 15.068], [8.941, 3.102, 15.813], [7.817, 9.544, 16.16], [2.38, 0.06, 17.788], [0.108, 9.797, 18.291], [5.712, 7.058, 18.335], [9.847, 6.939, 13.992], [9.453, 5.183, 14.568], [1.909, 6.783, 18.414], [3.84, 6.065, 17.525], [0.42, 3.928, 14.177], [1.958, 2.36, 15.513], [2.75, 4.165, 17.203], [4.896, 10.408, 18.681], [5.373, 5.793, 15.735], [9.728, 9.245, 15.42], [0.556, 3.828, 18.492], [0.019, 1.717, 14.681]]}, "structure_after_r2SCAN": {"cell_angstrom": [10.5, 10.5, 30.0], "elements": "Si O Si O O O O Si Si Si O Si Si O O O O O Si O O O Si Si O O Si O O Si Si O Si O O O O O Si O O Si O O O O O Si Si O O O O Si Si O O O O O O Si Si O O O O Si O Si O O O Hf Hf O Hf Hf O Hf Hf O O O O O O O O O Hf Hf Hf O O O O O O O Hf Hf Hf Hf O O O O Hf O O O Hf O O Hf O O O O O Hf O O O O O Hf O O O O Hf O Hf Hf Hf Hf O O O O O Hf Nb O O Tb O Nb O O Nb O Tb O O Nb O Tb O O O O O O O Tb", "tags": "111110010000110110011101010101100001001110000101001011000001110010111011222111211211211111222111121211121212111112122212112122121112111112111221111111111111111111111111", "positions_angstrom": [[6.32, 6.954, 9.682], [10.156, 9.181, 12.716], [1.709, 4.419, 10.679], [3.35, 1.335, 12.237], [7.159, 0.486, 9.816], [4.228, 0.771, 6.136], [3.615, 0.023, 8.49], [10.024, 6.261, 10.199], [8.544, 1.323, 6.251], [1.654, 8.799, 6.756], [7.317, 7.693, 6.233], [6.32, 3.353, 6.288], [5.284, 5.393, 14.114], [7.079, 3.202, 10.38], [10.498, 6.438, 8.677], [6.676, 6.193, 11.058], [8.886, 5.142, 10.332], [3.289, 8.769, 6.587], [4.272, 9.977, 7.105], [6.568, 8.511, 9.82], [0.816, 0.984, 12.726], [4.085, 4.221, 14.208], [1.027, 1.058, 5.967], [5.835, 3.005, 9.33], [3.034, 5.487, 8.153], [4.799, 2.028, 10.102], [7.544, 6.204, 6.875], [9.495, 7.678, 10.744], [8.376, 9.32, 8.116], [7.964, 2.015, 15.722], [4.842, 1.281, 11.55], [3.107, 3.1, 7.262], [0.102, 6.146, 7.097], [7.594, 2.522, 5.703], [7.888, 10.376, 5.836], [8.974, 4.354, 12.846], [9.104, 5.886, 6.568], [1.35, 9.315, 8.297], [1.821, 1.531, 11.644], [9.607, 10.281, 10.202], [0.758, 5.667, 11.082], [2.081, 4.222, 7.797], [1.308, 1.248, 7.572], [0.946, 4.78, 6.79], [2.177, 1.953, 5.189], [1.612, 3.138, 11.609], [8.712, 1.345, 7.896], [6.616, 9.775, 10.773], [7.343, 9.203, 6.836], [6.665, 4.953, 6.295], [5.771, 1.872, 12.689], [1.139, 9.95, 5.709], [5.187, 10.193, 11.35], [4.005, 5.506, 9.423], [8.544, 0.18, 9.02], [5.803, 9.532, 7.228], [6.145, 2.661, 7.766], [0.892, 7.412, 6.447], [7.179, 6.339, 8.454], [6.38, 4.727, 13.132], [1.385, 3.82, 9.197], [10.741, 8.402, 13.997], [2.012, 0.276, 8.684], [4.918, 3.121, 5.451], [3.202, 5.056, 10.748], [10.025, 1.533, 5.607], [1.77, 0.836, 10.171], [9.3, 9.15, 11.37], [5.198, 4.468, 9.212], [3.613, 2.255, 5.962], [4.709, 6.934, 9.481], [7.766, 9.434, 11.87], [2.574, 9.445, 22.807], [9.58, 7.774, 23.938], [0.84, 5.337, 22.329], [0.758, 6.226, 20.346], [9.667, 2.444, 21.737], [0.521, 5.709, 18.129], [9.589, 4.348, 22.835], [2.392, 2.171, 17.594], [6.042, 7.388, 20.116], [7.83, 6.529, 24.066], [4.769, 6.835, 13.523], [7.87, 0.831, 21.513], [6.078, 1.381, 23.512], [1.954, 9.159, 19.787], [7.871, 1.8, 17.418], [7.896, 7.647, 16.186], [4.41, 1.678, 16.889], [4.36, 8.545, 20.319], [4.321, 0.046, 23.345], [7.822, 0.045, 23.356], [6.077, 7.782, 23.931], [6.077, 4.379, 17.894], [4.351, 3.39, 21.344], [10.006, 7.479, 18.391], [2.982, 6.31, 15.473], [4.332, 8.968, 24.648], [8.26, 5.228, 15.329], [9.58, 1.378, 23.528], [3.631, -0.132, 19.724], [2.316, 4.423, 15.276], [5.985, 2.482, 17.819], [4.34, 5.34, 22.328], [4.312, 5.997, 20.271], [2.579, 1.382, 23.51], [8.737, 9.929, 17.672], [2.569, 6.875, 22.131], [3.61, 7.982, 14.618], [4.264, 0.767, 21.451], [9.349, 1.906, 19.653], [7.455, 8.845, 20.115], [2.523, 2.439, 21.69], [6.09, 4.354, 22.825], [9.035, 4.803, 17.99], [0.819, 0.044, 23.355], [6.07, 6.874, 22.125], [4.33, 6.527, 24.068], [7.837, 6.25, 20.404], [0.826, 8.964, 24.656], [0.489, 1.316, 17.237], [8.0, 0.269, 19.577], [7.819, 8.966, 24.656], [6.441, 10.059, 16.105], [2.589, 4.352, 22.826], [0.83, 6.523, 24.074], [7.859, 3.446, 21.374], [7.845, 5.338, 22.327], [0.839, 3.536, 21.236], [6.374, 1.859, 19.671], [4.226, 8.188, 16.614], [6.079, 9.446, 22.796], [7.395, 5.781, 17.037], [9.777, 9.696, 19.939], [9.716, 2.843, 17.954], [9.295, 7.745, 20.266], [6.114, 2.476, 21.708], [2.576, 7.777, 23.936], [4.055, 10.138, 14.888], [1.841, 8.441, 13.947], [0.855, 1.06, 21.609], [9.583, 6.87, 22.13], [9.574, 9.441, 22.81], [2.653, 7.312, 20.156], [4.572, 10.011, 16.757], [6.476, 2.554, 15.54], [2.8, 1.806, 19.563], [4.526, 1.952, 14.458], [0.558, 5.371, 16.124], [7.545, 4.584, 11.589], [8.535, 0.718, 14.951], [9.298, 2.97, 15.739], [8.219, 9.41, 16.012], [2.777, -0.081, 17.657], [0.536, 9.608, 18.11], [6.167, 6.962, 18.194], [10.191, 6.865, 13.929], [9.804, 5.078, 14.418], [2.307, 6.68, 18.266], [4.266, 5.952, 17.421], [0.752, 3.805, 14.118], [2.332, 2.256, 15.42], [3.159, 4.045, 17.087], [5.308, 10.26, 18.538], [5.752, 5.697, 15.662], [10.214, 9.188, 15.355], [0.966, 3.673, 18.347], [0.35, 1.567, 14.689]]}, "notes_on_the_results": {"known_limit": "Where our DFT code holds a lanthanide's 4f shell in the core, it uses pslibrary's PAW files with an added f projector. That projector was set by agreement with VASP, so a repeat in VASP isn't wholly independent. "}, "run_times": ["melt and quench of 2 cells with the learned potential PET-MAD, 64 runs (168 atoms): 2,110 to 5,756 s each on 4 vCPUs (AMD EPYC, Intel Xeon).", "r²SCAN relaxation in our DFT code, 128 runs (168 atoms): 141 to 1,227 s each on 16 vCPUs (AMD EPYC, Intel Xeon).", "HSE06 single point in our DFT code, 4 runs (168 atoms): 643 to 1,823 s each on 16 vCPUs (AMD EPYC, Intel Xeon)."]}